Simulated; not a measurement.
{"subject": "Segregation of Zr to the coincidence interface of Cu(111) with β-Si3N4(0001)", "series": ["Guests at the coincidence interface of Cu(111) with β-Si3N4(0001), in which the guest changes", "Zr at the interfaces of Cu (fcc), in which the other material or the faces that meet changes"], "method": "Plane-wave PAW r²SCAN, at a cutoff of 510 eV, with no spin–orbit coupling, zero-point energy or entropy. The periodic cell has 116 sites and one guest for every 0.50 nm² of the interface, 7.6 Å from its images. Its size is fixed, and its second interface, whose atoms are held, is 14.0 Å away across the Cu. The learned potential PET-MAD proposed forms at the interface from 20 starts. r²SCAN relaxed 6 of those forms, mostly the likeliest to be lowest. The perfect crystal, in a cell of 108 sites, was searched likewise. The starts had the guest both on sites and in holes, and an atom that it replaces goes to the perfect crystal. A guest beside a vacancy wasn't tried, and a large one may lie lower there. Nor was it tried on the sites of the Si3N4 or inside that, where it may lie lower. Relaxations ran to 0.015 eV/Å, looser than the program's default, on 6 k-points with a Gaussian smearing of 0.25 eV. Each energy is a single point on 42 k-points, at a smearing of 0.15 eV, with a search for lower electronic states, extrapolated to no smearing. In those the program solves a few k-points and interpolates to the rest, which isn't its default, and the search's trials take a coarser mesh. The other cells' meshes are about as dense. The other methods are such single points on r²SCAN's lowest structures, scaled to their own volume of Cu: PBEsol (480 eV, lengths × 0.9964) and RPBE (480 eV, lengths × 1.0269). Neighbours are an element's atoms up to 1.25 times as far as its nearest. A segregation energy is a form's energy less that of the guest's lowest form in the perfect crystal, so a negative one means that the interface binds it. Whether the guest would dissolve or precipitate isn't tested.", "known_errors": "In our tests on 6 cases at interfaces, twice the area moved the lowest segregation energy by 0.04 eV on average (8% of the mean size, and at most 0.11 eV), and the change in the work of separation by 0.07 eV on average (8% of the mean size, and at most 0.18 eV). Harder searches on other potentials found a form over 0.05 eV lower, in the bulk or at the interface, in none of 20 random cases, and on the faces in 4 of 20. None of those tests had a compound wire or SiO2. ", "lab_check": "Too few measurements could be compared to pass or fail our segregation energies at interfaces. Against the only one, a loosely measured enthalpy at Al's interface with Al₂O₃, r²SCAN bound the guest too weakly, by 57% of the measured size.", "clean_interface": {"method": "r²SCAN", "surface_cells_of_wire_and_partner": [9, 1], "angle_between_their_shortest_lattice_vectors_deg": 0.0, "wire_strain_percent": 0, "partner_principal_strains_percent": [-0.3, -0.3], "wire_thickness_A": 14.0, "partner_thickness_A": 11.8, "wire_atoms_in_a_full_layer": 9, "wire_atoms_added_at_the_interface": -3, "wires_outer_layers": [{"atoms": 6, "spacing_from_the_partners_first_layer_A": 1.36}], "pairs_across_the_interface": {"Cu-N": {"shortest_A": 2.0, "within_2.44_A": {"pairs_per_nm2": 12.0, "mean_A": 2.01}}, "Cu-Si": {"shortest_A": 2.43, "within_2.92_A": {"pairs_per_nm2": 12.0, "mean_A": 2.51}}}, "work_of_separation_J_m2": 2.74, "parted_face": "The faces keep the interface's own arrangement or number of atoms, so they aren't both perfect.", "work_of_adhesion_against_a_perfect_face_J_m2": 2.17, "work_of_parting_one_layer_within_the_wire_J_m2": 2.68, "found_by": "learned potentials' searches over translations and the number of the wire's atoms, with the lowest forms relaxed in r²SCAN. The orientation and termination were chosen, and the interface was kept sharp."}, "in_the_perfect_crystal": [{"form": "in place of Cu", "r²SCAN": {"site_without_the_guest": {"neighbours": "12 Cu at a mean 2.53 Å", "Voronoi_volume_A3": 11.4}, "guest_to_neighbours_A": {"Cu": [2.63, 2.63, 2.63, 2.63, 2.63, 2.63, 2.63, 2.63, 2.63, 2.63, 2.63, 2.63]}, "guest_Voronoi_volume_A3": 12.9, "largest_move_of_the_host_A": 0.11, "guest_Bader_charge_e": 1.51, "guest_Hirshfeld_moment_muB": 0.0}, "PBEsol": {"guest_Hirshfeld_moment_muB": 0.0}, "RPBE": {"guest_Hirshfeld_moment_muB": 0.0}}], "at_the_interface": [{"form": "in place of Cu, 0.3 Å from the plane", "such_places_per_nm2": 6.02, "r²SCAN": {"site_without_the_guest": {"neighbours": "1 N at a mean 2.01 Å, 7 Cu at a mean 2.57 Å and 3 Si at a mean 2.94 Å", "Voronoi_volume_A3": 12.8}, "guest_off_that_site_A": 0.8, "guest_to_neighbours_A": {"N": [2.16, 2.41, 2.43], "Cu": [2.61, 2.65, 2.66, 2.79, 2.8, 2.84, 3.13], "Si": [2.81, 2.86, 2.97]}, "guest_Voronoi_volume_A3": 13.7, "largest_move_of_the_host_A": 0.61, "guest_Bader_charge_e": 1.86, "guest_Hirshfeld_moment_muB": 0.0, "segregation_energy_eV": -1.4}, "PBEsol": {"guest_Hirshfeld_moment_muB": 0.0}, "RPBE": {"guest_Hirshfeld_moment_muB": 0.0}}, {"form": "in place of Cu, 0.4 Å from the plane", "such_places_per_nm2": 6.02, "r²SCAN": {"site_without_the_guest": {"Voronoi_volume_A3": 12.2}, "guest_off_that_site_A": 0.83, "guest_to_neighbours_A": {"N": [2.18, 2.29], "Si": [2.61, 2.96], "Cu": [2.69, 2.71, 2.71, 2.84, 2.94, 2.96, 3.0, 3.08]}, "guest_Voronoi_volume_A3": 15.1, "largest_move_of_the_host_A": 1.02, "guest_Bader_charge_e": 1.84, "guest_Hirshfeld_moment_muB": 0.0, "segregation_energy_eV": -1.13}}, {"form": "interstitial, 1.2 Å from the plane, towards the Si3N4", "such_places_per_nm2": 2.01, "r²SCAN": {"nearest_site_of_the_clean_cell_A": 2.41, "guest_to_neighbours_A": {"N": [2.38, 2.38, 2.38, 2.5, 2.5, 2.5], "Cu": [2.63, 2.63, 2.64], "Si": [2.76, 2.76, 2.76, 2.88, 2.88, 2.88]}, "guest_Voronoi_volume_A3": 13.0, "largest_move_of_the_host_A": 0.29, "guest_Bader_charge_e": 1.86, "guest_Hirshfeld_moment_muB": 0.0, "segregation_energy_eV": -1.08}}, {"form": "in place of Cu, 1.7 Å from the plane (the roomiest site)", "such_places_per_nm2": 6.02, "r²SCAN": {"site_without_the_guest": {"neighbours": "10 Cu at a mean 2.51 Å", "Voronoi_volume_A3": 13.0}, "guest_off_that_site_A": 1.06, "guest_to_neighbours_A": {"N": [2.41], "Cu": [2.6, 2.64, 2.67, 2.71, 2.73, 2.87, 2.9, 3.05], "Si": [2.86, 2.99]}, "guest_Voronoi_volume_A3": 15.6, "largest_move_of_the_host_A": 0.59, "guest_Bader_charge_e": 1.68, "guest_Hirshfeld_moment_muB": 0.0, "segregation_energy_eV": -1.07}}, {"form": "in place of Cu, 2.7 Å from the plane", "such_places_per_nm2": 6.02, "r²SCAN": {"site_without_the_guest": {"neighbours": "11 Cu at a mean 2.53 Å", "Voronoi_volume_A3": 12.3}, "guest_to_neighbours_A": {"Cu": [2.51, 2.54, 2.55, 2.59, 2.62, 2.66, 2.69, 2.7, 2.71, 2.72, 2.78], "Si": [3.38]}, "guest_Voronoi_volume_A3": 13.8, "largest_move_of_the_host_A": 0.31, "guest_Bader_charge_e": 1.52, "guest_Hirshfeld_moment_muB": 0.0, "segregation_energy_eV": -0.14}}, {"form": "in place of Cu, 2.7 Å from the plane (the tightest site)", "such_places_per_nm2": 6.02, "r²SCAN": {"site_without_the_guest": {"neighbours": "12 Cu at a mean 2.53 Å", "Voronoi_volume_A3": 11.4}, "guest_to_neighbours_A": {"Cu": [2.57, 2.57, 2.58, 2.59, 2.59, 2.6, 2.61, 2.61, 2.63, 2.63, 2.64, 2.69]}, "guest_Voronoi_volume_A3": 12.6, "largest_move_of_the_host_A": 0.19, "guest_Bader_charge_e": 1.47, "guest_Hirshfeld_moment_muB": 0.0, "segregation_energy_eV": 0.35}}], "lowest_form": {"segregation_energy_eV": {"r²SCAN": -1.4, "PBEsol": -1.26, "RPBE": -1.29}, "agreement": "The methods agree on the sign. In r²SCAN, PBEsol and RPBE the interface binds the guest. They span 0.14 eV, or 10% of the largest."}, "cohesion": {"method": "The cell is parted between its two materials by 13 Å of vacuum, with a dipole correction, and relaxed. The change in the work of separation is the guest's energy on the faces less that in its lowest form at the interface (Rice and Wang's measure), so a positive one strengthens it and a negative one embrittles it. This is ideal brittle parting, with no plasticity, and it matters only as far as the guest gathers there. r²SCAN relaxed 6 of the potential's forms on the faces. Some places that would also draw an added Cu atom out of the perfect crystal aren't counted for an added guest. The two materials stay joined at the cell's second interface.", "lab_check": "This sort missed its lab check, of the sign of a guest's effect on adhesion. With the guest in the lowest form that counted on either face, r²SCAN (in some cases r²SCAN+rVV10) had the right sign in 12 of 13 cases where it lowers a measured adhesion, and in 6 of 11 where it raises one (3 of 11 before we found values on oxides' faces unsound, and stopped counting them). With the guest kept on the wire's face those were 9 of 13 and 9 of 11. Most of the measurements are loose, and a bare face can be far more reactive than a real one.", "doubts": ["Some of these results are doubtful; see the notes after them."], "with_the_guest_on_the_face_of_the_wire": {"form": "in place of Cu, 1.1 Å beneath the outermost plane of the face of Cu, though open to the vacuum", "r²SCAN": {"site_without_the_guest": {"neighbours": "10 Cu at a mean 2.51 Å", "Voronoi_volume_A3": 14.2}, "guest_off_that_site_A": 0.83, "guest_to_neighbours_A": {"Cu": [2.58, 2.65, 2.65, 2.67, 2.67, 2.75, 2.76, 3.05, 3.06, 3.21, 3.22]}, "largest_move_of_the_host_A": 0.66, "guest_Bader_charge_e": 1.57, "guest_Hirshfeld_moment_muB": 0.0, "change_in_work_function_eV": 0.15, "segregation_energy_eV": -0.53}, "PBEsol": {"guest_Hirshfeld_moment_muB": 0.0}, "RPBE": {"guest_Hirshfeld_moment_muB": 0.0}, "change_in_work_of_separation_eV_per_guest": {"r²SCAN": 0.87, "PBEsol": 0.76, "RPBE": 1.12}, "at_this_coverage": {"r²SCAN": {"J_m2": 0.28, "percent_of_the_clean_work": 10.2}}, "agreement": "The methods agree on the sign. In r²SCAN, PBEsol and RPBE it raises the work of this parting, which isn't the easiest. They span 0.36 eV, or 32% of the largest."}, "with_the_guest_on_the_face_of_the_other_material": {"form": "added, 0.6 Å beyond the outermost plane of the face of Si3N4", "r²SCAN": {"guest_to_neighbours_A": {"N": [2.03, 2.22, 2.27], "Si": [2.6, 2.62]}, "largest_move_of_the_host_A": 0.53, "guest_Bader_charge_e": 2.04, "guest_Hirshfeld_moment_muB": 0.0, "change_in_work_function_eV": -1.82}, "PBEsol": {"guest_Hirshfeld_moment_muB": 0.0}, "RPBE": {"guest_Hirshfeld_moment_muB": 0.0}, "at_this_coverage": {"r²SCAN": {"J_m2": -0.36, "percent_of_the_clean_work": -13.1}}}, "notes_on_the_results": {"doubts": ["The clean Cu parts more easily within itself, so this isn't where the joint would break, and its own atoms may also gain by staying on the other face.", "So its faces are metastable, and the value of a guest that disturbs them is unsure by up to about 0.7 eV.", "The bare Si3N4 is rough and soft. "]}}, "structure": {"about": "The lowest form at the interface, relaxed in r²SCAN, in Å, from the guest outwards. The interface is normal to z.", "cell": [[7.585, 0.0, 0.0], [-3.792, 6.569, 0.0], [0.0, 0.0, 25.863]], "atoms": "Zr 0.00 0.00 0.00; N -0.23 1.88 1.04; N 0.87 -0.24 2.24; N -0.47 -2.19 0.96; Cu -1.87 -1.74 -0.50; Cu 0.92 -2.40 -0.65; Cu 2.54 0.57 -0.55; Cu 1.05 2.54 -0.47; Cu -0.39 -1.17 -2.52; Si -2.64 0.21 0.94; Cu 0.89 1.05 -2.48; Si -0.51 -1.33 2.48; Si 0.67 1.51 2.46; N -1.89 -0.30 2.48; Cu -1.62 1.02 -2.48; Cu 2.10 -1.11 -2.49; Si -1.54 3.01 0.96; N 3.35 -0.46 0.97; Si 2.50 -0.94 2.38; N -2.95 1.95 0.88; Cu 3.26 -1.91 -0.45; N 2.24 2.22 2.47; Cu -2.97 -1.10 -2.50; Cu -0.41 3.23 -2.42; N 2.28 -2.65 2.47; N -0.14 1.94 3.92; N -0.49 -2.24 3.92; Cu 0.87 -0.38 -4.59; Si -2.72 0.21 3.90; Cu -1.66 -0.40 -4.56; Cu -0.38 1.81 -4.53; Cu -4.14 1.08 -2.68; N 3.27 -0.48 3.88; Cu -2.89 3.18 -2.73; Si -1.54 2.96 3.90; N -2.91 1.92 3.87; Cu -0.41 -2.58 -4.63; Si -4.59 2.62 0.92; N 0.87 -0.26 5.30; Cu 2.13 1.83 -4.60; Si -0.51 -1.29 5.37; Si 0.68 1.45 5.36; N -1.92 -0.30 5.36; Cu 2.17 -2.56 -4.61; Cu 3.39 -0.41 -4.61; Cu -2.89 1.78 -4.66; Si 2.46 -0.95 5.34; N 2.26 2.16 5.35; N 2.29 -2.67 5.36; Si -4.49 2.61 3.91; Cu -0.40 0.38 -6.63; Cu -5.41 3.25 -2.48; Cu 0.88 -1.83 -6.65; Cu 2.14 0.38 -6.64; Cu 4.66 -2.58 -4.54; N -0.13 1.93 6.80; Cu -1.66 -1.82 -6.63; Cu 0.87 2.56 -6.62; N -0.53 -2.25 6.80; Cu -2.92 0.36 -6.65; Cu -1.65 2.56 -6.64; Si -2.72 0.20 6.81; N 3.28 -0.50 6.79; Si -1.53 2.95 6.81; N -2.92 1.91 6.80; Cu 3.41 -1.83 -6.64; Cu -4.18 2.55 -6.66; N 0.87 -0.28 8.25; Si -0.51 -1.31 8.26; Si 0.68 1.43 8.25; N -1.91 -0.30 8.25; Si -4.50 2.60 6.81; Si 2.46 -0.97 8.25; Cu -0.39 -1.08 -8.68; Cu 0.87 1.13 -8.68; N 2.26 2.14 8.25; Cu -1.67 1.13 -8.72; N 2.28 -2.69 8.26; Cu 2.15 -1.07 -8.68; Cu -2.91 -1.06 -8.68; Cu 0.88 -3.28 -8.73; Cu -1.65 -3.26 -8.67; Cu -4.16 1.13 -8.72; Cu 3.40 -3.26 -8.67; N -0.15 1.92 9.68; N -0.53 -2.27 9.68; Si -2.71 0.19 9.74; N 3.29 -0.51 9.68; Si -1.54 2.94 9.74; N -2.92 1.90 9.77; Cu 0.88 -0.32 -10.70; Cu -1.65 -0.30 -10.74; Cu -0.42 1.90 -10.71; Cu -0.39 -2.56 -10.72; Si -4.51 2.58 9.74; Cu 2.15 1.87 -10.73; N 0.87 -0.29 11.13; Si -0.55 -1.33 11.13; Cu 2.13 -2.52 -10.74; Si 0.68 1.47 11.13; Cu 3.45 -0.30 -10.72; N -1.90 -0.30 11.17; Si 2.49 -1.00 11.13; Cu -2.92 1.87 -11.01; N 2.25 2.12 11.17; N 2.27 -2.68 11.17; Cu 4.67 -2.50 -10.68; Cu -0.39 0.56 -12.70; Cu 0.77 -1.81 -12.70; Cu 2.24 0.38 -12.70; Cu -1.65 -1.81 -12.68; Cu 0.82 2.65 -12.68; Cu -2.85 0.37 12.80; Cu -1.63 2.72 12.80; Cu 3.45 -1.72 -12.68; Cu -4.28 2.61 12.80"}, "run_times": ["relaxations with the learned potential PET-MAD, which propose the guest's sites, 3 runs (108 to 116 atoms): 88 to 228 s each on 16 vCPUs (AMD EPYC).", "r²SCAN relaxation, 26 runs (108 to 117 atoms): 95 to 546 s each on 8 vCPUs (AMD EPYC, Intel Xeon).", "r²SCAN single point, with a search for lower electronic states, in the DFT code, 6 runs (108 to 117 atoms): 29 to 110 s each on one H200.", "r²SCAN single point, with a search for lower electronic states, in the DFT code, 8 runs (108 to 117 atoms): 383 to 2,053 s each on 16 vCPUs (AMD EPYC, Intel Xeon).", "PBEsol stresses of the perfect crystal, for its lattice, in the DFT code (1 atoms): 4 s on 16 vCPUs (AMD EPYC).", "PBEsol single point, with a search for lower electronic states, in the DFT code, 3 runs (108 to 116 atoms): 317 to 771 s each on 16 vCPUs (AMD EPYC).", "PBEsol single point, with a search for lower electronic states, in the DFT code, 4 runs (108 to 117 atoms): 22 to 29 s each on one H200.", "RPBE stresses of the perfect crystal, for its lattice, in the DFT code (1 atoms): 5 s on 16 vCPUs (AMD EPYC).", "RPBE single point, with a search for lower electronic states, in the DFT code, 3 runs (108 to 116 atoms): 314 to 1,285 s each on 16 vCPUs (AMD EPYC, Intel Xeon).", "RPBE single point, with a search for lower electronic states, in the DFT code (108 atoms): 30 s on one H100.", "RPBE single point, with a search for lower electronic states, in the DFT code, 4 runs (116 to 117 atoms): 24 to 31 s each on one H200.", "r²SCAN relaxation (116 atoms): 386 s on 16 vCPUs (AMD EPYC).", "PBEsol single point, with a search for lower electronic states, in the DFT code (116 atoms): 34 s on one H100."]}